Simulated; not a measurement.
{"subject": "GaN with Sn on 2.08% of the Ga sites (9.2×10²⁰ cm⁻³)", "series": ["Dopants on 2.08% of the Ga sites of GaN (9.2×10²⁰ cm⁻³)", "Sn on Ga in GaN"], "host": {"name": "GaN", "space_group": "P6_3mc", "conventional_vectors_ang": {"a": [1.592, 2.757, 0.0], "b": [1.592, -2.757, 0.0], "c": [0.0, 0.0, -5.184]}, "about": "Its lattice was relaxed beforehand in our DFT code, with r²SCAN.", "conduction_edge_at": "Γ", "valence_edge_at": "Γ"}, "cell": {"about": "One neutral dopant in a periodic cell with the undoped lattice, so the dopants form an ordered array, all of them substitutional, with no pairs, clusters or compensating defects. It doesn't show whether so much can be dissolved, or how much of it would be active in a real sample. In particular, one neutral dopant can't form a negative DX centre by taking another's electron.", "formula": "Ga47N48Sn", "nearest_dopants_apart_ang": 10.4, "vectors_ang": [[0.0, 0.0, 10.369], [0.0, 11.029, 0.0], [-9.552, 5.515, 0.0]]}, "structure": {"method": "r²SCAN in VASP 6.6.1 (our patched build), on a k-mesh of 3×3×3, through Γ, with our own optimiser. PBEsol first relaxed 6 starts with no symmetry in a cell of 72 atoms: the dopant on its site, with its neighbours moved out or in, with a bond broken in either of two ways, and shaken. r²SCAN then relaxed the lowest few there, each with the symmetry that it nearly had, and the best once more with no symmetry and a bond stretched. The lowest, and up to three others that might be lower at this concentration, were then relaxed in this cell. A form with less symmetry is taken only if it's lower by about 0.03 eV. In r²SCAN, a dopant whose valence differs from the replaced atom's began with a moment, and unless one is given lost it, or was lower without it. A hybrid's own relaxation, which wasn't run, might trap a carrier that this leaves free.", "site": "Ga site, beside 4 N", "point_group": "3m", "keeps_the_site's_symmetry": true, "dopant's_move_ang": 0.0, "bonds_ang": ["N 2.055", "N 2.055", "N 2.055", "N 2.067"], "the_replaced_atom's_bonds_ang": ["N 1.946", "N 1.946", "N 1.946", "N 1.954"], "atoms_near_the_dopant_ang": ["Sn 0.000 0.000 0.000", "N 0.000 1.942 -0.674", "N -1.682 -0.971 -0.674", "N 1.681 -0.971 -0.674", "N 0.000 0.000 2.067", "N 0.000 0.000 -3.205", "Ga 0.000 1.868 -2.638", "Ga -1.617 -0.934 -2.638", "Ga 1.617 -0.934 -2.638", "Ga -1.620 2.798 0.010", "Ga 3.233 0.004 0.010", "Ga 1.620 2.798 0.010", "Ga -1.613 -2.802 0.010", "Ga -3.233 0.004 0.010", "Ga 1.613 -2.802 0.010", "Ga 0.000 1.875 2.638", "Ga -1.624 -0.937 2.638", "Ga 1.624 -0.937 2.638", "N 3.180 1.836 -0.634", "N 0.000 -3.672 -0.634", "N -3.180 1.836 -0.634", "N -1.590 2.760 1.960", "N 3.185 -0.003 1.960", "N 1.591 2.760 1.960", "N -1.595 -2.757 1.960", "N -3.186 -0.003 1.960", "N 1.595 -2.757 1.960"]}, "lattice_strain": {"method": "r²SCAN in VASP 6.6.1 (our patched build): the doped cell's stress, less the undoped cell's and corrected for the plane waves' cutoff and the forces left on its atoms, over the host's stiffness. This is the strain that would free the cell, to first order, averaged over the dopant's orientations. It includes the free carriers' own effect. The bands below are at the undoped lattice, and the gap's further change is the undoped host's under this strain, in r²SCAN.", "known_error": "Against measured lattices, for 17 dopants in Si, Ge, diamond, GaAs, GaSb and two oxides, the median error in the strain over the dopants' density was 0.25 Å³, or 9%, with every sign right, which passed our check. In those oxides, Nb's in SrTiO₃ was 1% too large, and Sn's in In₂O₃ 37% too small. It has no layered host.", "mean_linear_strain_percent": 0.348, "by_axis_percent": {"across c": 0.317, "along c": 0.41}, "linear_strain_over_the_dopants'_density_ang3": 3.8, "gap's_further_change_eV": -0.075}, "bands": {"method": "Each method is a self-consistent run in VASP 6.6.1 (our patched build) on the structure above, with a Gaussian smearing of 0.08 eV and no spin–orbit coupling. Our own script unfolds its orbitals by projecting them on the host's Bloch states. A doped cell's band edge is where most of the weight of the host's edge state has gone, so the dopant's own states may lie in the gap beyond it. Where the dopant splits degenerate states, an edge or valley is the mean of those that fold onto one k-point of the cell. Changes are from the same cell with no dopant, and an edge's own shift is against the mean potential at the cores of the host's atoms beyond the dopant's neighbours. A share on an atom is that of the weight within all the atoms' spheres. Carriers count as free where over half of their orbital (or 35%, if that gives a whole number of them) lies on the host's few states nearest the edge, or nearly all on its nearest dozen, and the edge itself holds some. Two filled orbitals that share one such state evenly count as one. The plane waves reach 430 eV, with the PAW files Ga_d_GW, N_GW and Sn_d. The undoped host's Fermi surface for that many carriers comes from fine k-meshes of its primitive cell, in the same method, at 0 K, and gives the rigid bands' values. The unfolded band's shift and slope at one pair of k-points then give the values with the dopant, and those with the same carriers in a uniform background in its place. Those points lie away from the array's Bragg planes, on HSE06's surface for the nearest of 0.5, 1, 2 or 3 carriers in the cell. An ordered array also slows an orbital just by mixing in the host's states that it folds nearby, as a random alloy wouldn't. So the slope is divided by that which the same mixture of up to 14 of the nearest would have in the rigid bands. The Fermi level and the edges keep the array's repulsion between those states, except among nearly level ones, whose mean is taken. The optical mass is ne²/ε₀ωp², with ωp unscreened, so a measured plasma edge lies lower by about √ε∞. It has no enhancement by phonons. None of these functionals has the carriers' dynamical screening, which narrows a real doped crystal's gap, and only the hybrid has part of their exchange. The absorption edge is the lowest vertical transition that the carriers don't block, whether or not it's allowed, with no excitons or band tails. The band that holds no carriers is taken to shift as its edge does. The array folds host states near the conduction edge onto each other, and the dopant's self-consistent potential mixes them. The scattering potential is the root-mean-square matrix element between those that first become nearly level, about 1.21 eV from the edge and 0.61 Å⁻¹ apart, times the cell's volume. Where a second band is nearly level at the same wavevector, the mean includes the element with it too, which may be zero by symmetry. In the Born approximation the rate of scattering between them goes as its square. It isn't a mobility, and says nothing of scattering between other states. It's left out where the dopant mixes them strongly with further levels.", "known_error": "The masses missed our check against measured plasma energies: for 10 pairs of host and dopant, HSE06's median error was 32%, and the meta-GGAs' 19 to 34%. In HSE06, Mo in In₂O₃ got no mass, and counts as a miss. P in Ge was within 1%, Sn in In₂O₃ about 10% too light, C in GaAs 45% too heavy, and Nb in SrTiO₃ 65% too light. Two labs' masses for Al in ZnO themselves differ by a factor of 1.8. The rise of the absorption edge, or of the Fermi level over the valence edge, missed our check: for 10 donors in oxides and GaN, HSE06's was always above the measured one, by a median of 0.24 eV, or 82%, and the meta-GGAs' by 0.23 to 0.29 eV. It had the right order in 39 of the 41 pairs of one lab's samples that differ by over 0.05 eV. The gap's narrowing by carriers missed our check: for Si in β-Ga₂O₃ and Zn in GaAs, HSE06 gave only about 12% of that inferred from measurements, and the meta-GGAs about 5%. In our tests on F in ZnO and Al in Si, a cutoff of 620 eV with finer grids moved the meta-GGAs' change of gap, Fermi level and mass by at most 1%. For Al in 54 atoms of Si, a finer k-mesh moved HSE06's by 3%, 1% and under 1%. The array's shape matters. For 147 dopants in two shapes of cell, scaled to one concentration, r²SCAN's change of gap differed by a median of 0.012 eV (28% of it), and for one in ten by over 0.04 eV, or more than its own size. Between two shapes of cell, for 120 donors and acceptors in r²SCAN, the dopant's effect on the Fermi level differed by a median of 0.006 eV (2% of its depth), and for one in ten by over 0.04 eV (9%). Its effect on the mass differed by under 4% of the mass for nine in ten.", "HSE06, a screened hybrid": {"k_mesh": "2×2×2, shifted off Γ", "spin": "It was run without spin.", "outcome": "Each dopant gives 1 free electron to the host's conduction band, or 9.2×10²⁰ cm⁻³.", "undoped_gap_eV": 3.197, "gap_change_eV": -0.181, "conduction_edge": {"shift_eV": -0.215, "weight_kept_percent": 97, "on_the_dopant_percent": 3.1}, "valence_edge": {"shift_eV": -0.034, "weight_kept_percent": 99, "on_the_dopant_percent": 0.3}, "free_electrons": {"with_the_dopant": {"fermi_level_above_the_conduction_edge_eV": 1.109, "fermi_level_above_the_valence_edge_eV": 4.124, "absorption_edge's_rise_eV": 1.089, "optical_mass_in_electron_masses": 0.418, "unscreened_plasma_energy_eV": 1.74}, "undoped_in_a_uniform_background": {"gap_change_eV": -0.102, "fermi_level_above_the_conduction_edge_eV": 1.187, "absorption_edge's_rise_eV": 1.246, "optical_mass_in_electron_masses": 0.398, "unscreened_plasma_energy_eV": 1.78}, "undoped_with_rigid_bands": {"fermi_level_above_the_conduction_edge_eV": 1.159, "absorption_edge's_rise_eV": 1.32, "optical_mass_in_electron_masses": 0.406, "optical_mass_by_axis": {"across c": 0.423, "along c": 0.375}, "unscreened_plasma_energy_eV": 1.76, "states_at_the_fermi_level_per_eV_cm3": 1.6e+21}}, "band_at_the_fermi_surface": {"slope_over_the_undoped_band's": 0.97, "with_only_the_seven_nearest_put_down_to_the_array": 0.92, "with_the_array's_own_slowing": 0.84, "weight_kept_percent": 81, "on_the_dopant_percent": 7.3, "mostly_in_its_shell": "s", "on_the_replaced_atom_when_undoped_percent": 0.7}, "scattering_potential_for_electrons_eV_ang3": 170.0}, "r²SCAN, a meta-GGA": {"k_mesh": "3×3×3, through Γ", "spin": "It was run without spin.", "outcome": "Each dopant gives 1 free electron to the host's conduction band, or 9.2×10²⁰ cm⁻³.", "undoped_gap_eV": 2.326, "gap_change_eV": -0.096, "conduction_edge": {"shift_eV": -0.131, "weight_kept_percent": 98, "on_the_dopant_percent": 2.8}, "valence_edge": {"shift_eV": -0.035, "weight_kept_percent": 99, "on_the_dopant_percent": 0.2}, "free_electrons": {"with_the_dopant": {"fermi_level_above_the_conduction_edge_eV": 1.106, "fermi_level_above_the_valence_edge_eV": 3.336, "absorption_edge's_rise_eV": 1.164, "optical_mass_in_electron_masses": 0.443, "unscreened_plasma_energy_eV": 1.69}, "undoped_in_a_uniform_background": {"gap_change_eV": -0.017, "fermi_level_above_the_conduction_edge_eV": 1.177, "absorption_edge's_rise_eV": 1.313, "optical_mass_in_electron_masses": 0.419, "unscreened_plasma_energy_eV": 1.74}, "undoped_with_rigid_bands": {"fermi_level_above_the_conduction_edge_eV": 1.173, "absorption_edge's_rise_eV": 1.326, "optical_mass_in_electron_masses": 0.42, "optical_mass_by_axis": {"across c": 0.437, "along c": 0.388}, "unscreened_plasma_energy_eV": 1.73, "states_at_the_fermi_level_per_eV_cm3": 1.7e+21}, "rigid_bands'_change_with_spin_orbit_coupling": {"fermi_level's_depth_eV": 0.0, "optical_mass_percent": 0}}, "band_at_the_fermi_surface": {"slope_over_the_undoped_band's": 0.95, "with_only_the_seven_nearest_put_down_to_the_array": 0.9, "with_the_array's_own_slowing": 0.83, "weight_kept_percent": 81, "on_the_dopant_percent": 6.8, "mostly_in_its_shell": "s", "on_the_replaced_atom_when_undoped_percent": 0.7}, "scattering_potential_for_electrons_eV_ang3": 150.0}, "TASK, a meta-GGA made for band gaps": {"k_mesh": "3×3×3, through Γ", "spin": "It was run without spin.", "outcome": "Each dopant gives 1 free electron to the host's conduction band, or 9.2×10²⁰ cm⁻³.", "undoped_gap_eV": 2.979, "gap_change_eV": -0.129, "conduction_edge": {"shift_eV": -0.166, "weight_kept_percent": 97, "on_the_dopant_percent": 3.3}, "valence_edge": {"shift_eV": -0.036, "weight_kept_percent": 99, "on_the_dopant_percent": 0.2}, "free_electrons": {"with_the_dopant": {"fermi_level_above_the_conduction_edge_eV": 1.056, "fermi_level_above_the_valence_edge_eV": 3.906, "absorption_edge's_rise_eV": 1.083, "optical_mass_in_electron_masses": 0.44, "unscreened_plasma_energy_eV": 1.69}, "undoped_in_a_uniform_background": {"gap_change_eV": -0.034, "fermi_level_above_the_conduction_edge_eV": 1.161, "absorption_edge's_rise_eV": 1.284, "optical_mass_in_electron_masses": 0.405, "unscreened_plasma_energy_eV": 1.77}, "undoped_with_rigid_bands": {"fermi_level_above_the_conduction_edge_eV": 1.155, "absorption_edge's_rise_eV": 1.311, "optical_mass_in_electron_masses": 0.406, "optical_mass_by_axis": {"across c": 0.425, "along c": 0.373}, "unscreened_plasma_energy_eV": 1.76, "states_at_the_fermi_level_per_eV_cm3": 1.6e+21}}, "band_at_the_fermi_surface": {"slope_over_the_undoped_band's": 0.92, "with_only_the_seven_nearest_put_down_to_the_array": 0.85, "with_the_array's_own_slowing": 0.76, "weight_kept_percent": 74, "on_the_dopant_percent": 9.0, "mostly_in_its_shell": "s", "on_the_replaced_atom_when_undoped_percent": 0.8}, "scattering_potential_for_electrons_eV_ang3": 190.0}, "LAK, a meta-GGA made for gaps and bonding": {"k_mesh": "3×3×3, through Γ", "spin": "It was run without spin.", "outcome": "Each dopant gives 1 free electron to the host's conduction band, or 9.2×10²⁰ cm⁻³.", "undoped_gap_eV": 2.7, "gap_change_eV": -0.1, "conduction_edge": {"shift_eV": -0.134, "weight_kept_percent": 98, "on_the_dopant_percent": 3.1}, "valence_edge": {"shift_eV": -0.034, "weight_kept_percent": 99, "on_the_dopant_percent": 0.2}, "free_electrons": {"with_the_dopant": {"fermi_level_above_the_conduction_edge_eV": 1.064, "fermi_level_above_the_valence_edge_eV": 3.664, "absorption_edge's_rise_eV": 1.116, "optical_mass_in_electron_masses": 0.442, "unscreened_plasma_energy_eV": 1.69}, "undoped_in_a_uniform_background": {"gap_change_eV": -0.016, "fermi_level_above_the_conduction_edge_eV": 1.137, "absorption_edge's_rise_eV": 1.273, "optical_mass_in_electron_masses": 0.419, "unscreened_plasma_energy_eV": 1.74}, "undoped_with_rigid_bands": {"fermi_level_above_the_conduction_edge_eV": 1.134, "absorption_edge's_rise_eV": 1.285, "optical_mass_in_electron_masses": 0.419, "optical_mass_by_axis": {"across c": 0.436, "along c": 0.389}, "unscreened_plasma_energy_eV": 1.74, "states_at_the_fermi_level_per_eV_cm3": 1.7e+21}}, "band_at_the_fermi_surface": {"slope_over_the_undoped_band's": 0.95, "with_only_the_seven_nearest_put_down_to_the_array": 0.9, "with_the_array's_own_slowing": 0.82, "weight_kept_percent": 81, "on_the_dopant_percent": 7.5, "mostly_in_its_shell": "s", "on_the_replaced_atom_when_undoped_percent": 0.8}, "scattering_potential_for_electrons_eV_ang3": 160.0}, "agreement": "The methods agree on the number of free carriers. At the undoped lattice the gap narrows in HSE06, r²SCAN, TASK and LAK. Against the rigid bands', the optical mass changes by no more than 8% in HSE06, r²SCAN and LAK, and rises in TASK. That difference may be due to the correction for the array, rather than to the functionals."}, "run_times": ["PBEsol relaxation of a doped cell in VASP, 6 runs (72 atoms): 179 to 361 s each on 8 vCPUs (AMD EPYC, Intel Xeon).", "r²SCAN relaxation of a doped cell in VASP, 4 runs (72 to 96 atoms): 1,122 to 5,317 s each on 32 vCPUs (AMD EPYC, Intel Xeon).", "r²SCAN bands of the doped cell in VASP (96 atoms): 1,662 s on 32 vCPUs (AMD EPYC).", "r²SCAN bands of the undoped cell in VASP (96 atoms): 757 s on 32 vCPUs (AMD EPYC).", "r²SCAN bands of the undoped cell with carriers in a uniform background in VASP (96 atoms): 861 s on 32 vCPUs (AMD EPYC).", "TASK bands of the doped cell in VASP (96 atoms): 826 s on 32 vCPUs (AMD EPYC).", "TASK bands of the undoped cell in VASP (96 atoms): 1,838 s on 32 vCPUs (AMD EPYC).", "TASK bands of the undoped cell with carriers in a uniform background in VASP (96 atoms): 839 s on 32 vCPUs (AMD EPYC).", "LAK bands of the doped cell in VASP (96 atoms): 865 s on 32 vCPUs (AMD EPYC).", "LAK bands of the undoped cell in VASP (96 atoms): 771 s on 32 vCPUs (AMD EPYC).", "LAK bands of the undoped cell with carriers in a uniform background in VASP (96 atoms): 876 s on 32 vCPUs (AMD EPYC).", "HSE06 bands of the doped cell in VASP (96 atoms): 10,233 s on 32 vCPUs (AMD EPYC).", "HSE06 bands of the undoped cell in VASP (96 atoms): 7,916 s on 32 vCPUs (AMD EPYC).", "HSE06 bands of the undoped cell with carriers in a uniform background in VASP (96 atoms): 8,756 s on 32 vCPUs (AMD EPYC).", "r²SCAN stress of the doped cell in VASP (96 atoms): 1,834 s on 32 vCPUs (AMD EPYC).", "r²SCAN stress of the undoped cell in VASP (96 atoms): 964 s on 32 vCPUs (AMD EPYC)."]}